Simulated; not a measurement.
{"formula": "C14H26CoO6", "space_group": "P-1", "property": "band gap", "method": {"name": "HSE06, without phonons or spin–orbit coupling", "program": "dft", "known_error": "In our tests on 44 magnetic insulators of 3d metals, HSE06 missed the measured gap, mostly an edge of absorption, by 0.7 eV on average, and was usually too wide."}, "notes": ["The least direct gap is taken within one spin.", "Excitations within a partly filled d shell can absorb light far below this gap.", "Coordinates of k are in the reciprocal axes of the conventional cell.", "The remaining notes are on the crystal's structure and ground state.", "r²SCAN+rVV10 can choose the wrong magnetic order, or give one to a crystal that really has none."], "caution": "The crystal's structure or ground state is in some doubt; see the notes after the results.", "structure": {"cell": {"a": 5.236, "b": 8.725, "c": 8.949, "alpha": 74.57, "beta": 80.57, "gamma": 77.87}, "sites": [["Co", "1a", 0, 0, 0], ["H", "2i", -0.0303, 0.4738, 0.6767], ["H", "2i", 0.2165, 0.786, 0.5], ["H", "2i", 0.1778, 0.1892, 0.2655], ["H", "2i", 0.2071, 0.5692, 0.815], ["H", "2i", 0.2526, 0.4585, 1.0093], ["H", "2i", 0.2629, 0.5802, 0.4914], ["H", "2i", 0.24, 0.9097, 0.6818], ["H", "2i", 0.2967, 0.147, 0.4491], ["H", "2i", 0.3736, 0.3166, 0.3012], ["H", "2i", 0.44, 0.0383, 0.7083], ["H", "2i", 0.4941, 0.7046, 0.3882], ["H", "2i", 0.4942, 0.4222, 0.8571], ["H", "2i", 0.502, 0.8506, 0.9505], ["C", "2i", -0.008, 0.3529, 0.7512], ["C", "2i", 0.1369, 0.7573, 0.284], ["C", "2i", 0.1521, 0.32, 0.8708], ["C", "2i", 0.285, 0.7018, 0.425], ["C", "2i", 0.2816, 0.4516, 0.8875], ["C", "2i", 0.3444, 0.1919, 0.3234], ["C", "2i", 0.4114, 0.9127, 0.7352], ["O", "2i", 0.1406, 0.9011, 0.2061], ["O", "2i", 0.2032, 0.1828, 0.9664], ["O", "2i", 0.3441, 0.858, 0.9002]], "relaxed_in": "r²SCAN+rVV10", "starting_structure": "a measured one from the Crystallography Open Database"}, "values": {"band_gap_eV": 3.85, "gap_type": "between opposite spins", "valence_top_at": "zone-boundary point k = (0, 0, 0.5)", "conduction_bottom_at": "zone-boundary point k = (0.5, 0, 0.5)", "least_direct_gap_eV": 3.92, "least_direct_gap_at": "zone-boundary point k = (0.5, 0, 0.5)"}, "ground_state": {"method": "r²SCAN+rVV10", "program": "dft", "energy_above_hull_meV_per_atom": 120, "band_gap_eV": 1.64, "magnetic_order": "ferromagnetic", "kind_of_order_is_decided_in_this_method": false}, "notes_on_the_results": {"notes": ["The valence top is in the minority spin, and the conduction bottom in the other.", "The remaining notes are on the crystal's structure and ground state.", "Its volume ends 8% smaller than in the measured structure from which it began. The calculation leaves out thermal and zero-point expansion.", "The magnetic order is undecided, since the lowest states are too close to rank with confidence."]}, "run_times": {"this_property": ["HSE06 single point with band energies (47 atoms, 24 k-points, bands at 4 k-points, spin-polarised): 60 s on 16 vCPUs (AMD EPYC)."]}}